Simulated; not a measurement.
{"material": "amorphous In₄₆Ga₂₄Zn₂₀Sn₁₀ oxide", "nominal_atomic_percent": {"Ga": 9.8, "In": 18.78, "O": 59.18, "Sn": 4.08, "Zn": 8.16}, "how_its_cells_were_made": "The learned potential PET-MAD-S 1.6 cooled 6 melts of about 98 atoms (starting temperature 3200 to 3700 K) at 72 to 220 K/ps, with its pressure corrected to DFT's, to 45% of their starting temperature, and then to 300 K in a few ps. VASP, in r²SCAN+rVV10 without spin, then relaxed each glass's atoms and volume at 0 K. Springs kept the hot anions from pairing. So fast a quench leaves more disorder than a real glass has, and the composition may really crystallise or unmix.", "cell": "Number 5 of 6. One cell's values scatter about the glass's.", "atoms_in_the_cell": {"Ga": 10, "In": 18, "O": 58, "Sn": 4, "Zn": 8}, "structure": {"method": "A learned potential's quench, last relaxed in r²SCAN+rVV10 by our DFT code.", "cubic_cell_side_angstrom": 10.754, "positions_angstrom": {"Ga": [[1.91, 2.86, 3.37], [1.89, 5.21, 4.99], [2.1, 0.85, 1.15], [3.22, 0.88, 5.45], [5.65, 6.89, 3.52], [2.27, 8.58, 4.54], [8.0, 3.95, 6.06], [0.69, 6.0, 8.21], [4.73, 10.08, 10.56], [8.75, 7.73, 2.73]], "In": [[1.15, 9.51, 7.31], [7.25, 1.46, 10.39], [4.9, 9.77, 7.48], [4.42, 6.97, 6.17], [7.08, 5.8, 8.18], [4.17, 6.16, 9.82], [4.7, 3.99, 4.46], [0.12, 10.3, 3.48], [6.77, 4.75, 1.13], [10.19, 6.83, 5.61], [10.11, 10.36, 10.12], [4.53, 2.65, 0.97], [1.63, 3.99, 10.48], [5.63, 2.36, 7.41], [8.57, 0.88, 7.26], [9.9, 4.53, 2.9], [7.2, 1.97, 3.71], [4.56, 9.79, 2.83]], "O": [[3.57, 4.51, 0.39], [0.0, 8.23, 10.64], [0.71, 5.05, 6.64], [8.06, 9.95, 10.68], [0.55, 1.51, 3.83], [0.52, 10.72, 1.22], [7.11, 7.94, 3.58], [0.65, 4.02, 4.26], [9.74, 6.47, 3.56], [4.03, 0.1, 9.01], [8.52, 5.68, 6.51], [1.36, 10.39, 9.31], [10.41, 5.11, 9.53], [8.17, 1.49, 1.81], [2.65, 1.97, 10.59], [4.87, 0.71, 6.25], [1.31, 8.63, 2.79], [6.34, 10.66, 3.51], [0.61, 3.39, 1.51], [5.73, 5.79, 4.96], [6.28, 6.15, 10.29], [5.77, 3.25, 2.7], [3.42, 5.07, 6.01], [7.19, 3.77, 7.84], [0.71, 9.42, 5.27], [6.2, 3.26, 10.55], [9.76, 10.17, 8.03], [5.5, 0.77, 0.66], [0.13, 7.63, 7.62], [3.78, 2.81, 8.13], [9.44, 2.71, 6.82], [6.37, 3.0, 5.47], [2.96, 7.18, 0.56], [8.23, 7.39, 9.08], [8.78, 4.37, 1.2], [3.07, 1.82, 2.34], [2.92, 4.69, 3.34], [5.38, 5.98, 2.02], [8.31, 7.16, 1.06], [3.04, 10.34, 4.14], [1.16, 2.94, 8.66], [9.36, 1.78, 9.9], [8.18, 0.55, 5.26], [3.08, 2.61, 4.89], [8.98, 9.54, 3.03], [6.83, 0.87, 8.36], [3.16, 8.63, 6.65], [5.8, 9.0, 1.25], [8.7, 3.44, 4.3], [3.2, 10.01, 1.0], [4.09, 7.91, 3.83], [1.97, 0.69, 6.82], [2.31, 5.55, 8.98], [8.87, 8.48, 5.8], [1.47, 6.95, 4.91], [5.08, 6.26, 7.96], [6.07, 8.67, 6.18], [5.44, 8.76, 9.4]], "Sn": [[6.97, 8.1, 10.57], [2.46, 1.32, 8.67], [7.41, 9.47, 4.89], [1.65, 8.64, 0.87]], "Zn": [[2.56, 4.14, 7.48], [7.52, 10.35, 1.84], [9.64, 2.51, 0.99], [9.99, 3.29, 8.63], [3.4, 5.83, 1.92], [10.4, 2.52, 5.17], [8.97, 8.42, 7.69], [9.62, 6.6, 10.47]]}}, "density": {"method": "The volume that VASP's r²SCAN+rVV10 gave after the learned potential's quench.", "known_error": "It was 4% from the measured density (root mean square) in 45 oxide glasses and dense films.", "g_per_cm3": 6.26}, "thermal_conductivity": {"method": "Calculated by the harmonic theory of Allen and Feldman, in r²SCAN+rVV10 without spin, by our plane-wave PAW DFT code. That relaxed the cell's atoms again at its volume, to 0.003 eV/Å, and found its force constants by perturbation theory, at 500 eV and Γ. They were interpolated to 4×4×4 wavevectors, with the long-ranged forces of the Born charges. A mode's diffusivity sums its couplings to the others by the heat flux, and we gave that sum's delta function a Gaussian's standard deviation of 1 meV, which is four spacings of the lower half of the modes. The modes have Bose–Einstein statistics, and the structure is frozen at every temperature. Anharmonicity, the long free paths of sound waves, any electrons' heat and a film's interfaces are left out.", "known_error": "It usually reads low, and it failed its check on films. For about 55 bulk oxide glasses at room temperature, it gave a median 0.8 of the measured value, and 0.65 to 1.1 for eight in ten. About a quarter of those were measured as diffusivities, which we multiplied by our own heat capacities. For 19 oxide and nitride films the median was 0.8 too, but that range was 0.5 to 1.6, and it predicted the changes between one laboratory's films no better than assuming none. In–Zn and In–Ga–Zn oxides read 0.45 to 0.75, and no oxide of Hf or Zr could be checked. Other temperatures are nearly unchecked, and the cold values can be much lower still, as Si₃N₄'s was at 100 K.", "at_300_k_w_per_m_k": 0.785, "along_x_y_and_z_at_300_k_w_per_m_k": [0.771, 0.773, 0.811], "by_temperature_w_per_m_k": {"100 K": 0.449, "150 K": 0.587, "200 K": 0.68, "250 K": 0.742, "300 K": 0.785, "400 K": 0.836, "500 K": 0.864, "600 K": 0.88}}, "dielectric_response": {"method": "Perturbation theory in r²SCAN+rVV10 by our DFT code, on a shifted 2×2×2 mesh, with the ions' part from the harmonic modes at Γ. One soft mode can dominate that part in a cell.", "known_error": "These weren't themselves checked against measurements. In 356 oxide cells both constants were a median 2% above those of a method in VASP, whose static constant erred by about 25% against measured oxides. That one was 1.6 to 1.8 times too high for five of nine films with much La or Zr, and only 0.4 to 0.6 of the four highest measured constants, those of Nb₂O₅, SrTa₂O₆, LaLuO₃ and a bismuth borate.", "electronic_dielectric_constant": 4.23, "static_dielectric_constant": 14.5, "mean_born_charges_e": {"Ga": 2.93, "In": 3.27, "O": -2.09, "Sn": 3.98, "Zn": 2.15}}, "notes_on_the_results": {"remarks": ["2 of the 6 melts showed Bragg peaks at first, and ended amorphous only when cooled again, faster."]}, "run_times": ["r²SCAN+rVV10 relaxation, perturbation theory with a field and Allen–Feldman sums in our DFT code (98 atoms): 705 s on 16 vCPUs (AMD EPYC)."]}